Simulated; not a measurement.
{"formula": "Y5Rh2Cu", "space_group": "I4/mcm", "property": "electric field gradients and quadrupole couplings", "method": {"name": "r²SCAN", "program": "dft", "known_error": "In our tests on 74 crystals, 83 quadrupole couplings of various elements lay typically 10% from the measured ones, and within 25% four times in five, though small ones can be far off."}, "notes": ["The gradients are for atoms at rest. Vzz is the tensor's principal value of largest size. A coupling is the size of eQVzz/h, for the isotope's tabulated quadrupole moment Q (Stone, IAEA, INDC(NDS)-0833, 2021). A site's number counts its element's sites in the structure's order."], "caution": "Some of these results are doubtful; see the notes after them.", "values": {"sites": {"Y1": {"Vzz_1e21_V_per_m2": 6.13, "asymmetry": 0.0}, "Y2": {"Vzz_1e21_V_per_m2": 1.27, "asymmetry": 0.14}, "Rh": {"Vzz_1e21_V_per_m2": -6.17, "asymmetry": 0.32}, "Cu": {"Vzz_1e21_V_per_m2": -0.06, "asymmetry": 0.0, "Vzz_axis": "along c (towards a neighbouring Y)", "isotope": "63Cu", "quadrupole_coupling_size_MHz": 0.34, "highest_NQR_line_MHz": 0.17}}}, "structure": {"cell": {"a": 7.574, "c": 13.462}, "sites": [["Y", "4c", 0, 0, 0], ["Y", "16l", 0.1646, 0.6646, 0.14], ["Rh", "8h", 0.3639, 0.8639, 0], ["Cu", "4a", 0, 0, 0.25]], "relaxed_in": "r²SCAN", "starting_structure": "a calculated one from the Alexandria database"}, "ground_state": {"method": "r²SCAN", "program": "dft", "energy_above_hull_meV_per_atom": 46, "magnetic_order": "none"}, "notes_on_the_results": {"notes": ["By Löwdin's projections, Cu's d orbitals hold 9.72 electrons, and dxy + dx²−y² − (dxz + dyz)/2 − dz² is 0.00, with z along the axis of Vzz. These counts move charge from anions to cations, so they compare only between sites with like neighbours, and to about 0.03 electron. A positive imbalance makes Vzz more positive, but uneven p orbitals, which aren't counted, often outweigh it.", "At Y1, Y2 and Rh, a coarser mesh of k-points may change the gradient by up to a quarter, or by 0.04 × 10²¹ V/m² where it is small."]}, "run_times": {"this_property": ["r²SCAN single point with electric field gradients (16 atoms, 600 k-points): 16 s on 16 vCPUs (AMD EPYC).", "r²SCAN single point with electric field gradients (16 atoms, 245 k-points): 30 s on 4 vCPUs (AMD EPYC).", "r²SCAN single point (16 atoms, 245 k-points): 58 s on 4 vCPUs (Intel Xeon).", "Together these used 10 vCPU-minutes."]}}